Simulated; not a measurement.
{"formula": "La2RhPtP2", "space_group": "P-6m2", "property": "relaxed structure and formation energy", "method": {"name": "r²SCAN", "program": "dft", "known_error": "On compounds other than oxides and halides in our tests, it missed measured formation enthalpies by 0.06 eV per atom and volumes by 1.6% on average. Its competing phases and elements may have used any of our builds. Put on one zero, their energies agreed within 0.13 meV per atom in nine of ten, but about one magnetic run in fifty ended in another state."}, "notes": ["A learned potential took the relaxation's first steps, and DFT finished it. No distortion of lower symmetry was looked for, except any that an order of spins or orbitals brings, so the crystal may be unstable against one.", "The values with spin–orbit coupling rest on a further run, with no atom moved. All the others leave it out.", "The hull is built from a list of measured and predicted phases of these elements, in the same method. Most of those were relaxed by a learned potential and then loosely by DFT, which in a few left the potential's cell as it was.", "In our tests the cohesive energies of 22 transition metals missed by 0.4 eV per atom on average, and a compound carries its elements' errors in proportion.", "The states at the Fermi level are averaged over about 0.1 eV.", "A label such as P1 counts that element's sites, in the structure's order.", "The formation energy is relative to double hcp La, fcc Rh, fcc Pt and black P (measured enthalpies usually start from red P or else from white P, which lies higher).", "Our list of phases has no other structure of this formula, so none was compared."], "structure": {"cell": {"a": 4.172, "c": 8.328}, "sites": [["La", "2g", 0, 0, 0.2435], ["Rh", "1c", "1/3", "2/3", 0], ["Pt", "1f", "2/3", "1/3", 0.5], ["P", "1d", "1/3", "2/3", 0.5], ["P", "1e", "2/3", "1/3", 0]], "relaxed_in": "r²SCAN", "before_relaxation": {"source": "a calculated one from the Open Quantum Materials Database", "space_group": "P-6m2", "cell": {"a": 4.186, "c": 8.315}, "sites": [["La", "2g", 0, 0, 0.2432], ["Rh", "1c", "1/3", "2/3", 0], ["Pt", "1f", "2/3", "1/3", 0.5], ["P", "1d", "1/3", "2/3", 0.5], ["P", "1e", "2/3", "1/3", 0]]}}, "values": {"formation_energy_eV_per_atom": -1.474, "energy_above_hull_meV_per_atom": 2, "cohesive_energy_eV_per_atom": 5.77, "band_gap_eV": 0.0, "states_at_fermi_level_per_eV_per_atom": 0.26, "unenhanced_sommerfeld_coefficient_mJ_per_K2_per_mol_of_atoms": 0.62, "density_g_per_cm3": 8.43, "volume_Å3_per_atom": 20.93, "magnetic_order": "none", "formation_energy_with_spin_orbit_eV_per_atom": -1.466, "band_gap_with_spin_orbit_eV": 0.0, "states_at_fermi_level_with_spin_orbit_per_eV_per_atom": 0.27, "dimensions_of_bonding": 3, "is_polar": false, "nearest_neighbours_Å": {"Pt–P": 2.41, "Rh–P": 2.41, "La–Rh": 3.15}, "neighbours": {"La": "3 Rh at 3.15 Å, 6 P (3 at 3.15 and 3 at 3.22 Å) and 3 Pt at 3.22 Å [LaP₆ octahedron, angles 81 to 98°]", "Rh": "3 P at 2.41 Å and 6 La at 3.15 Å [RhP₃ trigonal plane]", "Pt": "3 P at 2.41 Å and 6 La at 3.22 Å [PtP₃ trigonal plane]", "P1": "3 Pt at 2.41 Å and 6 La at 3.22 Å", "P2": "3 Rh at 2.41 Å and 6 La at 3.15 Å"}, "lowest_mixture_of_other_formulas": [{"formula": "LaPtP", "space_group": "P6_3/mmc", "share_of_atoms": 0.5, "formation_energy_eV_per_atom": -1.553, "structure_is_from": "the Materials Project"}, {"formula": "LaRhP", "space_group": "I4_1md", "share_of_atoms": 0.5, "formation_energy_eV_per_atom": -1.399, "structure_is_from": "the Materials Project"}], "energy_above_that_mixture_meV_per_atom": 2}, "notes_on_the_results": {"notes": ["Through its 6 P, La shares faces with 2 La, edges with 6 La, 3 Rh and 3 Pt, and corners with 12 La (La–P–La 135 to 136°), 3 Rh and 3 Pt. Through its 3 P, Rh shares edges with 6 La, and corners with 6 La and 6 Rh (Rh–P–Rh 120°). Through its 3 P, Pt shares edges with 6 La, and corners with 6 La and 6 Pt (Pt–P–Pt 120°).", "No lower state came from starting with parallel or opposed spins."]}, "run_times": {"relaxation_and_ground_state": ["The learned potential PET-MAD, first guess at the structure, which DFT may not use (6 atoms): 12 s on 4 vCPUs (AMD EPYC).", "r²SCAN single point, 10 runs: from 6 s (6 atoms, 405 k-points, light settings) to 26 s (12 atoms, 243 k-points, spin-polarised, light settings) on 4 vCPUs (AMD EPYC), summing to 2.0 min.", "r²SCAN single point, 2 runs (12 atoms, spin-polarised, light settings): 14 s (250 k-points) and 25 s (300 k-points) on 16 vCPUs (AMD EPYC).", "r²SCAN relaxation (6 atoms, 405 k-points, 5 steps): 12 s on 4 vCPUs (AMD EPYC).", "r²SCAN relaxation (6 atoms, 864 k-points, 4 steps): 10 s on 16 vCPUs (AMD EPYC).", "r²SCAN single point with band energies (6 atoms, 500 k-points, bands at 158 k-points): 21 s on 4 vCPUs (AMD EPYC).", "r²SCAN single point with density of states (6 atoms, 196 k-points, 1,568-point k-mesh for the density of states): 19 s on 4 vCPUs (AMD EPYC).", "r²SCAN+SOC single point with density of states (6 atoms, 196 k-points, 1,568-point k-mesh for the density of states): 18 s on 16 vCPUs (AMD EPYC).", "Together these used 30 vCPU-minutes."]}}